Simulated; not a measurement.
{"formula": "LuScO2I2", "space_group": "C2/m", "property": "effective masses", "method": {"name": "r²SCAN+rVV10 without spin–orbit coupling or phonons, as the bare bands' conductivity masses, averaged over each edge's carriers at 300 K", "program": "The DFT code and BoltzTraP2 26.3.1", "known_error": "In our tests against HSE06 with spin–orbit coupling, r²SCAN's mean masses were 8% off for the electrons of 12 semiconductors and 13% off for the holes of nine, which were mostly too light."}, "notes": ["The layers lie in the bc plane.", "A carrier's mass is the harmonic mean over directions.", "The distance to the next band is the least at one k-point, among the states within 0.1 eV of the edge.", "Spin–orbit coupling on its heavy atoms can change the masses markedly.", "r²SCAN puts lutetium's filled 4f level too high, so it may form the valence top here or mix into it, where a real crystal's doesn't.", "Coordinates of k are in the reciprocal axes of the conventional cell.", "The remaining notes are on the crystal's structure and ground state.", "The gap in r²SCAN+rVV10 is typically 20 to 30% too narrow, by our tests.", "With spin–orbit coupling a gap in r²SCAN+rVV10 is usually too narrow, so it needn't be nearer the real one than the gap without."], "caution": "Some of these results are doubtful; see the notes after them.", "values": {"electron_mass_mₑ": 2.3, "electron_masses_by_direction_mₑ": {"along c": 1.6, "along b": 1.6, "normal to the bc plane": 25}, "electron_mass_within_layers_mₑ": 1.6, "electron_density_of_states_mass_mₑ": 4.2, "effective_density_of_conduction_states_at_300_K_per_cm3": 2.2e+20, "conduction_bottom_at": "zone-boundary point k = (0.5, 0.5, −0.5)", "distance_to_the_next_conduction_band_eV": 0.0, "hole_mass_mₑ": 0.85, "hole_masses_by_direction_mₑ": {"along b": 0.3, "at 3° from c": 6.3, "at 3° from the normal to the bc plane": 17}, "hole_mass_within_layers_mₑ": 0.58, "hole_density_of_states_mass_mₑ": 3.4, "effective_density_of_valence_states_at_300_K_per_cm3": 1.6e+20, "valence_top_at": "near k = (0.91, 0, 0.15)", "distance_to_the_next_valence_band_eV": 0.0}, "structure": {"cell": {"a": 19.478, "b": 3.913, "c": 7.362, "beta": 91.58}, "sites": [["Lu", "4i", 0.1937, 0, 0.1226], ["Sc", "4i", 0.2042, 0, 0.6219], ["O", "4i", 0.2555, 0, 0.3769], ["O", "4i", 0.2541, 0, 0.8745], ["I", "4i", 0.0818, 0, 0.8354], ["I", "4i", 0.3998, 0, 0.6466]], "relaxed_in": "r²SCAN+rVV10", "starting_structure": "a calculated one, made by putting other elements into a structure from the Materials Project or the Crystallography Open Database and relaxing it with the learned potential PET-OMat"}, "ground_state": {"method": "r²SCAN+rVV10", "program": "dft", "energy_above_hull_meV_per_atom": 7, "magnetic_order": "none"}, "notes_on_the_results": {"notes": ["With spin–orbit coupling the valence top is at Γ, so the holes' masses may differ from these."]}, "run_times": {"this_property": ["r²SCAN+rVV10 single point with band energies, 5 runs (12 atoms, 36 k-points): from 11 s (bands at 64 k-points) to 66 s (bands at 320 k-points) on 16 vCPUs (Intel Xeon), summing to 2.4 min.", "r²SCAN+rVV10 single point with band energies (12 atoms, 36 k-points, bands at 1 k-point): 9 s on 4 vCPUs (Intel Xeon).", "BoltzTraP2, band interpolation and Boltzmann transport (12 atoms, 6 bands, 575 irreducible k-points): 6 s on 4 vCPUs (Intel Xeon).", "Together these used 39 vCPU-minutes."]}}